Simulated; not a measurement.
{"property": "binding energies and charge levels of a defect pair", "host": "β-Ga₂O₃", "formula": "Ga2O3", "space_group": "C2/m", "defect": "Li on a site of Ga next to Ti on a site of Ga", "symbol": "Li_Ga–Ti_Ga", "method": "The defects' values and the gaps are calculated by DFT, and not measured. The main ones are the hybrid HSE06's, with PBE0's and r²SCAN's beside them where those were obtained. The program is the DFT code (and for some runs version 0.2.0), a plane-wave PAW code, at 420 eV, with one mean-value k-point in each supercell. In every functional the cell is held at r²SCAN's lattice, and the host's sites and the distances between them are r²SCAN's. At each charge r²SCAN relaxed many starts in the small cell (sites, bonds made or broken, spins and random moves), and the best of those in the main cell. HSE06 then relaxed the best few at the charges that might be stable, with further starts where a carrier might settle on one atom. PBE0, whose gap is wider, relaxed HSE06's lowest states again. Charged cells have Kumagai and Oba's correction (Phys. Rev. B 89, 195205), by our own code, with the static permittivity. Band edges are the perfect crystal's in the same functional, a hybrid's from a coarse mesh plus r²SCAN's change to a fine one, and they aren't shifted to the measured gap. As a check of the size, r²SCAN's lowest structures were relaxed again in the large cell. There is no spin–orbit coupling, dispersion term or vibrational energy. Each run's spin is collinear and fixed. Open shells with no net spin were tried only on dangling bonds in a covalent crystal, or where some moments had turned over by themselves. Holes on separate anions were mostly tried only with parallel spins, so their net spin is undecided.", "known_error": "Against 60 measured levels of pairs, most of them in Si and none a deep one in an oxide, this method's HSE06 missed by 0.09 eV on average and by at most 0.42, so close levels or spins may be in the wrong order, and 14 of the 60 came out metastable or at or beyond a band's edge. Against 18 measured binding energies HSE06 missed by 0.21 eV on average and by at most 0.74, nearly always binding too strongly. Other functionals' values weren't checked against measurements. Levels in wide-gap oxides and nitrides are probably less sure, since they move with the share of exact exchange. The large cell moved about 95% of r²SCAN's levels and bindings by 0.09 eV or less, though it tends to move a layered host's further. Searching 61 defects again, with three times the random moves, found a lower state in HSE06 for 5 of them, by 0.2 to 0.5 eV, and at 7 of 183 stable charges.", "definitions": "The two parts are nearest neighbours of their kinds of site, and an interstitial lies beside its partner or on an atom beside it. A binding energy is the separate parts' energy less the pair's, so it's positive where they attract. At a fixed charge the parts share it in the cheapest way that their counted states allow, which may leave a hole (h⁺) or an electron (e⁻) to the crystal. At a given Fermi level each has its own stable charge, and electrons come and go at that level. A neutral defect is the lowest of its neutral state and its charged ones with their carriers given to the crystal, at the band's edge or self-trapped. Each charge has the lowest sites, shape and spin that were found for it, so a level may join states on unlike sites. Levels are thermodynamic. Stable charges, structures and unlabelled values are HSE06's. A level at or just beyond an edge is of a localised state, and may lie inside the real gap, above all where HSE06's is too narrow. Another functional's values are for the same charges, from its own valence band, and may lie outside its own gap. They're left out where no such state was obtained in it, or its lowest isn't counted. A state isn't counted if a carrier has over 30% of its weight spread on the far half of the atoms, so shallow, hydrogen-like levels are missing, and such a donor or acceptor shows as charged across the gap. Nor is one in which the host breaks down at an extreme charge, by joining its anions with more holes than the parts bring or by further atoms leaving their sites, though most that have a milder charge's shape do count, as do most pairs with v_O at +2. Such states weren't searched in full. A state's energy is its cell's less the perfect cell's, with its electrons exchanged at the valence band's top and no reservoir for its atoms. Its nearest atoms are in Å from its middle. An atom's moment is the spin in its share of the cell, which can be a neighbour's dangling bond's. A small v is a vacancy.", "notes_with_values_in_HSE06_unless_they_name_another_method": ["Some of these results are doubtful; see the notes after them."], "band_gap_eV": {"HSE06": 4.18, "PBE0": 4.9, "r2SCAN": 3.03}, "binding_energies": {"at_fixed_charge": [{"reaction": "Li_Ga(+1) + Ti_Ga(+1) → Li_Ga–Ti_Ga(+2)", "binding_eV": {"HSE06": 0.0, "PBE0": 0.0, "r2SCAN": -0.01, "r2SCAN_in_the_large_cell": 0.0}}, {"reaction": "Li_Ga(0) + Ti_Ga(+1) → Li_Ga–Ti_Ga(+1)", "binding_eV": {"HSE06": 0.52, "PBE0": 0.52, "r2SCAN": 0.54, "r2SCAN_in_the_large_cell": 0.56}}, {"reaction": "Li_Ga(-1) + Ti_Ga(+1) → Li_Ga–Ti_Ga(0)", "binding_eV": {"HSE06": 0.86, "PBE0": 0.86, "r2SCAN": 0.88, "r2SCAN_in_the_large_cell": 0.89}}, {"reaction": "Li_Ga(-2) + Ti_Ga(+1) → Li_Ga–Ti_Ga(-1)", "binding_eV": {"HSE06": 1.29, "PBE0": 1.3, "r2SCAN": 1.28, "r2SCAN_in_the_large_cell": 1.27}}], "by_fermi_level_in_HSE06": [{"fermi_level": "the host's own trapped hole's", "reaction": "Li_Ga(+1) + Ti_Ga(+1) → Li_Ga–Ti_Ga(+2)", "doubt": "Undecided, since in HSE06 it would move by -0.8 eV with the rearranged states that aren't counted.", "binding_eV": {"HSE06": 0.0}}, {"fermi_level": "mid-gap", "reaction": "Li_Ga(-2) + Ti_Ga(+1) → Li_Ga–Ti_Ga(-1)", "binding_eV": {"HSE06": 1.29}}, {"fermi_level": "the conduction band's bottom", "reaction": "Li_Ga(-2) + Ti_Ga(0) → Li_Ga–Ti_Ga(-1) + e⁻", "binding_eV": {"HSE06": 0.63}}], "between_neutral_defects_in_HSE06": {"binding_eV": {"HSE06": 3.04}, "with_their_carriers_in_the_crystal": []}}, "stable_charges_in_HSE06": [2, 1, 0, -1], "charge_transition_levels": [{"transition": "(+2/+1)", "above_valence_band_eV": {"HSE06": 0.52, "PBE0": 0.91, "r2SCAN": -0.3, "r2SCAN_in_the_large_cell": -0.3}, "below_conduction_band_in_HSE06_eV": 3.66}, {"transition": "(+1/0)", "above_valence_band_eV": {"HSE06": 1.0, "PBE0": 1.39, "r2SCAN": 0.26, "r2SCAN_in_the_large_cell": 0.29}, "below_conduction_band_in_HSE06_eV": 3.18}, {"transition": "(0/-1)", "above_valence_band_eV": {"HSE06": 1.18, "PBE0": 1.56, "r2SCAN": 0.44, "r2SCAN_in_the_large_cell": 0.46}, "below_conduction_band_in_HSE06_eV": 3.0}], "parts_alone": {"Li_Ga": {"stable_charges_in_HSE06": [1, 0, -1, -2], "charge_transition_levels": [{"transition": "(+1/0)", "above_valence_band_eV": {"HSE06": 1.05, "PBE0": 1.44, "r2SCAN": 0.24, "r2SCAN_in_the_large_cell": 0.26}, "below_conduction_band_in_HSE06_eV": 3.13}, {"transition": "(0/-1)", "above_valence_band_eV": {"HSE06": 1.34, "PBE0": 1.73, "r2SCAN": 0.61, "r2SCAN_in_the_large_cell": 0.62}, "below_conduction_band_in_HSE06_eV": 2.84}, {"transition": "(-1/-2)", "above_valence_band_eV": {"HSE06": 1.61, "PBE0": 2.0, "r2SCAN": 0.84, "r2SCAN_in_the_large_cell": 0.84}, "below_conduction_band_in_HSE06_eV": 2.57}]}, "Ti_Ga": {"stable_charges_in_HSE06": [1, 0], "charge_transition_levels": [{"transition": "(+1/0)", "above_valence_band_eV": {"HSE06": 3.52, "PBE0": 3.9, "r2SCAN": 2.99, "r2SCAN_in_the_large_cell": 2.99}, "below_conduction_band_in_HSE06_eV": 0.66}]}}, "states": [{"method": "HSE06", "charge": 2, "stable_for_fermi_levels_eV": [0.0, 0.52], "net_spin_μB": 3, "structure": "One Li lies on a 4-fold site of Ga, with 4 O at 1.84 to 1.93 Å. One Ti lies on a 6-fold site of Ga, with 6 O at 1.87 to 2.13 Å. Those two atoms are 3.13 Å apart. Its largest moments, in μB, are 0.93 on O, 0.81 on O and 0.81 on O.", "energy_eV": {"HSE06": 4860.44}, "of_which_Kumagai_Oba_correction_eV": 0.413, "nearest_atoms": ["Li 1.55 0.00 -0.21", "Ti -1.55 0.00 0.21", "O 0.16 0.00 1.00", "O -1.28 1.47 -0.92", "O -1.28 -1.47 -0.93", "O 2.61 1.54 0.06", "O 2.61 -1.54 0.05", "O 1.26 -0.01 -2.12", "O -3.50 0.00 -0.06", "O -1.81 -1.53 1.66", "O -1.82 1.54 1.66"], "next_state_found": {"method": "HSE06", "higher_by_eV": {"HSE06": 0.01}, "net_spin_μB": 1, "structure": "One Li lies on a 4-fold site of Ga, with 4 O at 1.84 to 1.93 Å. One Ti lies on a 6-fold site of Ga, with 6 O at 1.87 to 2.13 Å. Those two atoms are 3.13 Å apart. Its largest moments, in μB, are 0.92 on O, 0.81 on O and -0.81 on O. With opposed moments it may be a broken-symmetry stand-in, in which case the true spin state and the gaps to other spins may differ."}}, {"method": "HSE06", "charge": 1, "stable_for_fermi_levels_eV": [0.52, 1.0], "net_spin_μB": 2, "structure": "One Li lies on a 4-fold site of Ga, with 4 O at 1.84 to 1.95 Å. One Ti lies on a 6-fold site of Ga, with 6 O at 1.75 to 2.22 Å. Those two atoms are 3.25 Å apart. Its largest moments, in μB, are 0.82 on O and 0.80 on O.", "energy_eV": {"HSE06": 4860.964}, "of_which_Kumagai_Oba_correction_eV": 0.073, "nearest_atoms": ["Li -0.01 0.73 1.45", "Ti 0.01 -0.73 -1.45", "O -0.26 0.68 -0.44", "O -1.29 0.72 2.77", "O -0.26 -2.27 -0.37", "O 1.13 2.25 1.79", "O 1.94 -0.80 -1.19", "O 1.13 -0.81 1.82", "O -1.85 -0.81 -2.21", "O 0.20 0.69 -2.98", "O 0.19 -2.33 -2.97"], "next_state_found": {"method": "HSE06", "higher_by_eV": {"HSE06": 0.05}, "net_spin_μB": 2, "structure": "One Li lies on a 4-fold site of Ga, with 4 O at 1.83 to 1.95 Å. One Ti lies on a 6-fold site of Ga, with 6 O at 1.78 to 2.12 Å. Those two atoms are 3.26 Å apart. Its largest moments, in μB, are 0.93 on O and 0.81 on O."}}, {"method": "HSE06", "charge": 0, "stable_for_fermi_levels_eV": [1.0, 1.18], "net_spin_μB": 1, "structure": "One Ti lies on a 6-fold site of Ga, with 6 O at 1.75 to 2.22 Å. One Li lies on a 4-fold site of Ga, with 4 O at 1.83 to 1.95 Å. Those two atoms are 3.20 Å apart. Its largest moments, in μB, are 0.83 on O.", "energy_eV": {"HSE06": 4861.966}, "of_which_Kumagai_Oba_correction_eV": 0, "nearest_atoms": ["Ti -0.03 0.69 -1.44", "Li 0.03 -0.69 1.44", "O -0.33 -0.74 -0.48", "O 1.14 0.75 1.65", "O -1.33 -0.77 2.75", "O -0.33 2.23 -0.40", "O 1.90 0.75 -1.26", "O 1.08 -2.31 1.75", "O -1.90 0.75 -2.24", "O 0.15 -0.76 -3.01", "O 0.14 2.27 -2.99"], "next_state_found": {"method": "HSE06", "higher_by_eV": {"HSE06": 0.16}, "net_spin_μB": 1, "structure": "One Li lies on a 6-fold site of Ga, with 6 O at 1.93 to 2.32 Å. One Ti lies on a 6-fold site of Ga, with 6 O at 1.77 to 2.21 Å. Those two atoms are 3.05 Å apart. Its largest moments, in μB, are 0.78 on O."}}, {"method": "HSE06", "charge": -1, "stable_for_fermi_levels_eV": [1.18, 4.18], "net_spin_μB": 0, "structure": "One Li lies on a 6-fold site of Ga, with 6 O at 1.96 to 2.36 Å. One Ti lies on a 6-fold site of Ga, with 6 O at 1.76 to 2.21 Å. Those two atoms are 3.05 Å apart.", "energy_eV": {"HSE06": 4863.146}, "of_which_Kumagai_Oba_correction_eV": 0.213, "nearest_atoms": ["Li -0.01 -1.53 0.01", "Ti 0.01 1.53 -0.01", "O 0.39 0.30 -1.22", "O -0.15 0.30 1.49", "O -1.92 1.62 -0.31", "O -1.93 -1.39 -0.33", "O 0.47 -3.02 -1.17", "O 0.29 3.13 -1.12", "O 1.90 1.67 0.68", "O 1.94 -1.38 0.80", "O -0.15 -3.06 1.49", "O -0.16 3.19 1.44"], "next_state_found": {"method": "HSE06", "higher_by_eV": {"HSE06": 0.17}, "net_spin_μB": 0, "structure": "One Li lies on a 4-fold site of Ga, with 4 O at 1.84 to 2.02 Å. One Ti lies on a 6-fold site of Ga, with 6 O at 1.74 to 2.22 Å. Those two atoms are 3.27 Å apart."}}, {"method": "HSE06", "charge": -2, "stable_for_fermi_levels_eV": null, "net_spin_μB": 1, "structure": "One Ti lies on a 6-fold site of Ga, with 6 O at 1.85 to 2.22 Å. One Li lies on a 6-fold site of Ga, with 6 O at 1.98 to 2.30 Å. Those two atoms are 2.97 Å apart. Its largest moments, in μB, are 0.89 on Ti.", "energy_eV": {"HSE06": 4867.907}, "of_which_Kumagai_Oba_correction_eV": 0.737}], "search": {"charges_tried": [-3, -2, -1, 0, 1, 2], "r2SCAN_relaxations_in_the_small_cell": 387, "r2SCAN_relaxations_in_the_main_cell": 29, "HSE06_relaxations": 18}, "host_crystal": {"lattice": "relaxed in r²SCAN", "primitive_cell_Å": ["0.0000 3.0389 0.0000", "-1.3883 0.0000 5.6397", "6.1273 -1.5195 0.0024"], "atoms_Å": ["Ga 0.7000 0.0000 1.6630", "Ga 4.0390 1.5195 3.9792", "Ga 3.9246 0.0000 1.0480", "Ga 0.8144 1.5195 4.5941", "O 1.1667 0.0000 3.4363", "O 3.5723 1.5195 2.2059", "O 2.0360 0.0000 0.3591", "O 2.7030 1.5195 5.2830", "O 5.0319 0.0000 4.2674", "O -0.2929 1.5195 1.3748"], "static_permittivity_in_r2SCAN_xx_yy_zz": [10.2, 10.4, 12.2], "supercells": {"small": {"atoms": 80, "nearest_image_Å": 9.5}, "main": {"atoms": 170, "nearest_image_Å": 12.6, "matrix": [[-2, -2, -1], [-4, 1, 0], [1, -1, -2]], "k_point": [0.23, -0.188, -0.083]}, "large": {"atoms": 340, "nearest_image_Å": 16.3}}}, "notes_on_the_results": {"notes_with_values_in_HSE06_unless_they_name_another_method": ["Li_Ga–Ti_Ga(+2) has another spin within 0.1 eV, so its spin is undecided.", "Li_Ga(+1) has another spin within 0.1 eV, so its spin is undecided.", "Li_Ga(+2) has a state in which atoms of the host have joined or left their sites to take the further holes, which isn't counted. It would lie under the less positive charges for a Fermi level below 1.05 eV.", "In HSE06 the host traps a hole by itself, 0.24 eV from the band's edge, so a further one that a defect holds no more than 0.05 eV deeper isn't counted."]}, "run_times": ["search of many r²SCAN relaxations, four at a time, in the small cell, 10 runs (80 atoms): 856 to 1,832 s each on 16 vCPUs (AMD EPYC).", "r²SCAN relaxation, in the main cell, 30 runs: 52 to 480 s each on 8 vCPUs (AMD EPYC, Intel Xeon).", "HSE06 band edges, in the primitive cell (10 atoms): 16 s on 32 vCPUs (AMD EPYC).", "r²SCAN band edges, in the primitive cell, 2 runs (10 atoms): 4 to 44 s each on 32 vCPUs (AMD EPYC).", "HSE06 relaxation, in the main cell, 19 runs: 7 to 38 s each on one H100.", "r²SCAN relaxation, in the large cell: 58 s on 32 vCPUs (AMD EPYC).", "r²SCAN relaxation, in the large cell, 4 runs: 7 to 12 s each on one H100.", "PBE0 relaxation, in the main cell, 5 runs: 6 to 11 s each on one H100.", "PBE0 band edges, in the primitive cell (10 atoms): 13 s on 32 vCPUs (AMD EPYC)."]}